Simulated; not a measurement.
{"material": "HfN on InAlP₂(001)", "family": "semiconductors under one contact", "design": {"semiconductor": "InAlP2", "face": "(001)", "contact": "HfN"}, "name": "HfN on InAlP₂(001)", "semiconductor": "InAlP2", "semiconductor_face": "(001)", "contact": "HfN", "contact_structure": "rock salt", "contact_space_group": "Fm-3m", "spin": "none, so any magnetic order is left out", "terminating_element": null, "segregated_element": null, "method": "Periodic cells of alternating semiconductor and contact, each with two interfaces and its own orientation of the contact, which takes the strain. The learned potential PET-MAD chose each cell's endings and arrangement. Our DFT code then relaxed all but the semiconductor's middle in r²SCAN (PAW, 480 eV). A barrier joins r²SCAN's Fermi level to the bulk's HSE06 band edges through the electrostatic potential in that middle, with spin–orbit coupling in the valence edge. It and the interface energy are means of the cell's two interfaces. The interface energy is against the bulk semiconductor and the strained contact, whose strain energy is the learned potential's, at the chemical potentials given, which are in the middle of any range that is left free, and against the pure element for any added atoms. That with no reservoir has each cell at the potentials that favour it least, of those that the two crystals allow with the difference between the two mixed elements held as given. A relaxation has settled once its forces are under 0.12 eV/Å and the next step promises under 0.03 eV, or once they are under 0.35 eV/Å and two steps have gained under 0.03 eV.", "check_against_measurements": {"summary": "The calculated electron barriers were compared with 84 published values, for cleanly laid metals and a few silicides on 16 semiconductors, and their difference between two semiconductors under one contact was 0.42 eV off (root mean square), or 0.38 eV without two partly finished cases. Diamond, SiC, GaN and ZnO were then set aside, as their barriers had been 0.6 to 1.2 eV off in separate checks of changing the contact, and on the other eleven it was 0.30 eV off, against 0.58 eV for predicting none, with barriers that were 0.16 eV too low on average, and nearly 0.4 eV on ZnS, ZnTe and CdTe. The difference between two contacts on one III–V crystal was worse than predicting none, and so was that between two nitrides or other such compounds on Si or Ge. On Ge, counting a later comparison, six of the seven contacts that were calculated under 0.35 eV measure 0.49 to 0.60. The ordered alloys, InAs, GaSb, AlSb, AlP, BP, BAs, BeTe, CdSe, the polar faces of CdS, compound contacts on any of these but Si and Ge, hole barriers, interface energies and the effect of changing the face are unchecked.", "properties": {"electron barrier": {"bar": "missed, with an error in a change of 0.42 eV, against a bar of 0.40 and 1.50 for predicting no change, once two partly finished cases are counted", "least_change_taken_as_resolved": "0.45 eV"}}, "failed": {"a barrier's change between two contacts on one III–V crystal": "an error in a change of 0.22 eV, against a bar of 0.40 and 0.17 for predicting no change", "a barrier's change between two nitrides or other such compounds on Si or Ge": "an error in a change of 0.36 eV, against a bar of 0.40 and 0.26 for predicting no change"}}, "notes": ["with one cell, the barrier is that of the arrangement found, and another search could give a different one", "every interface is clean and at 0 K; the search lets the outer 3 to 4 Å of each crystal mix, which for a reactive metal can take up most or all of the contact, as that may be only 11 Å thick", "the search is short and can miss the lowest arrangement, and the barriers have no image lowering or band bending", "the k-mesh is shifted to leave out the zone's centre, so states at a band's very edge aren't sampled; a negative barrier means that the Fermi level lies in the band, and its size is rough", "VASP supplied the band edges' small steps from the k-mesh to the true extrema, and the spin–orbit shift", "the two mixed elements' chemical potentials differ as the energies of formation of InP and AlP do, or as nearly as the contact allows", "InAlP₂ is an ordered crystal, which stands for the alloy with equal parts"], "caution": "Some of these results are doubtful; see the notes after them.", "electron_barrier_eV": 1.31, "hole_barrier_eV": 0.92, "hse06_band_gap_eV": 2.23, "interface_energy_J_per_m2": 0.91, "interface_energy_with_no_reservoir_J_per_m2": 1.35, "values_are": "means over the cells", "cells_without_a_result": 0, "barrier_standard_error_eV": 0.14, "barrier_standard_error_is": "from the 0.14 eV by which such a contact's cells usually scatter", "chemical_potentials_against_the_elements_eV": {"In": -0.36, "Al": -1.1, "P": -0.36, "Hf": -1.88, "N": -1.88}, "cells": [{"contact_face": "(100)", "contact_strains_percent": [-0.9, -0.9], "area_angstrom2": 80.5, "formula": "Al20Hf47In20N48P47", "electron_barrier_eV": 1.31, "hole_barrier_eV": 0.92, "interface_energy_J_per_m2": 0.91, "k_mesh": [4, 4, 1], "largest_force_eV_per_angstrom": 0.102, "relaxation_settled": true, "thickest_mixed_layer_angstrom": 0.0, "contact_atoms": 95, "contact_atoms_over_3.6_angstrom_from_the_semiconductors": 64, "structure_from_the_learned_potential": {"lattice_angstrom": [[4.012, 8.024, 0.0], [-8.024, 4.012, 0.0], [0.078, -0.733, 39.532]], "species": ["N", "N", "N", "N", "N", "Hf", "Hf", "Hf", "N", "N", "Hf", "Hf", "N", "Hf", "Hf", "Hf", "N", "N", "N", "N", "N", "N", "N", "N", "Hf", "Hf", "Hf", "Hf", "Hf", "Hf", "Hf", "P", "P", "P", "P", "P", "In", "In", "In", "In", "In", "P", "P", "P", "P", "P", "Al", "Al", "Al", "Al", "Al", "P", "P", "P", "P", "P", "In", "In", "In", "In", "In", "P", "P", "P", "P", "P", "Al", "Al", "Al", "Al", "Al", "P", "P", "P", "P", "P", "In", "In", "In", "In", "In", "P", "P", "P", "P", "P", "Al", "Al", "Al", "Al", "Al", "P", "P", "P", "P", "P", "In", "In", "In", "In", "In", "P", "P", "P", "P", "P", "Al", "Al", "Al", "Al", "Al", "P", "P", "P", "P", "P", "P", "P", "Hf", "Hf", "Hf", "Hf", "Hf", "N", "N", "Hf", "Hf", "N", "Hf", "N", "N", "N", "N", "N", "Hf", "Hf", "Hf", "N", "Hf", "Hf", "Hf", "N", "N", "N", "N", "Hf", "Hf", "N", "N", "N", "N", "N", "N", "N", "N", "N", "N", "N", "Hf", "Hf", "Hf", "Hf", "Hf", "Hf", "Hf", "Hf", "N", "N", "N", "N", "N", "N", "N", "N", "Hf", "Hf", "Hf", "Hf", "Hf", "Hf", "Hf", "Hf"], "cartesian_positions_angstrom": [[0.065, 8.029, -16.21], [-3.946, 10.042, -16.251], [-5.96, 6.029, -16.157], [-4.963, 3.053, -16.057], [-2.915, 7.065, -16.058], [-3.96, 5.068, -16.125], [-1.956, 9.063, -16.151], [-2.965, 1.987, -16.119], [1.077, 4.992, -16.04], [-0.962, 0.979, -16.045], [-0.914, 6.044, -16.116], [0.068, 2.984, -16.109], [-1.949, 4.024, -16.016], [-4.93, 8.054, -16.125], [2.082, 6.998, -16.13], [-6.986, 4.009, -16.117], [-1.746, 9.042, -14.047], [1.879, 7.026, -14.03], [-4.97, 7.859, -14.007], [-3.925, 5.12, -13.967], [-6.909, 4.201, -13.952], [-2.984, 2.018, -13.924], [0.008, 2.938, -13.926], [-0.904, 6.006, -13.898], [-5.078, 3.007, -13.82], [-2.94, 7.214, -13.757], [1.205, 5.033, -13.746], [-0.919, 0.834, -13.731], [-1.947, 4.025, -13.74], [0.075, 8.04, -13.314], [-5.924, 6.054, -13.353], [2.023, 8.192, -11.408], [-1.884, 7.886, -11.408], [1.233, 3.976, -11.345], [-4.974, 4.027, -11.3], [-2.73, 4.052, -11.18], [2.02, 6.037, -10.009], [-1.898, 9.958, -9.912], [-5.97, 6.098, -9.828], [-2.074, 2.021, -9.758], [-1.99, 6.036, -9.744], [-3.988, 10.047, -8.427], [0.076, 6.016, -8.302], [0.007, 1.991, -8.312], [-4.015, 6.08, -8.223], [-0.036, 10.003, -8.188], [-4.014, 12.015, -7.036], [0.033, 4.015, -7.009], [-4.006, 8.097, -6.998], [0.004, 7.989, -6.955], [-4.034, 4.026, -6.965], [-6.044, 4.011, -5.692], [2.021, 4.023, -5.691], [2.027, 8.014, -5.695], [-1.992, 4.013, -5.712], [-2.012, 8.023, -5.684], [-2.006, 10.03, -4.14], [-6.018, 6.018, -4.14], [2.006, 6.018, -4.14], [-2.006, 2.006, -4.14], [-2.006, 6.018, -4.14], [0.0, 10.03, -2.588], [-4.012, 6.018, -2.588], [-4.012, 10.03, -2.588], [0.0, 2.006, -2.588], [0.0, 6.018, -2.588], [-4.012, 4.012, -1.294], [-4.012, 8.024, -1.294], [0.0, 0.0, -1.294], [0.0, 4.012, -1.294], [0.0, 8.024, -1.294], [-6.018, 4.012, 0.0], [2.006, 4.012, 0.0], [2.006, 8.024, 0.0], [-2.006, 4.012, 0.0], [-2.006, 8.024, 0.0], [-2.006, 10.03, 1.552], [-6.018, 6.018, 1.552], [2.006, 6.018, 1.552], [-2.006, 2.006, 1.552], [-2.006, 6.018, 1.552], [0.0, 10.03, 3.104], [-4.012, 6.018, 3.104], [-4.012, 10.03, 3.104], [0.0, 2.006, 3.104], [0.0, 6.018, 3.104], [-4.012, 4.012, 4.398], [-4.012, 8.024, 4.398], [0.0, 0.0, 4.398], [0.0, 4.012, 4.398], [0.0, 8.024, 4.398], [-6.009, 4.023, 5.684], [2.01, 4.001, 5.71], [2.01, 8.03, 5.693], [-2.009, 4.002, 5.675], [-2.018, 7.994, 5.688], [-2.013, 10.025, 7.207], [-2.023, 2.023, 7.256], [-2.027, 5.98, 7.253], [2.026, 6.026, 7.257], [-5.999, 6.004, 7.285], [-0.012, 6.039, 8.773], [-0.035, 9.941, 8.779], [-3.977, 10.094, 8.804], [-0.016, 2.015, 8.816], [-3.987, 5.97, 8.878], [0.247, 4.06, 10.021], [-3.762, 8.073, 10.076], [-4.288, 3.887, 10.073], [3.82, 8.067, 10.181], [-0.006, 7.965, 10.198], [-5.749, 8.256, 11.28], [1.901, 7.815, 11.59], [-1.918, 8.141, 11.513], [-6.241, 4.155, 11.507], [-3.028, 3.42, 11.948], [-0.89, 3.78, 12.013], [-6.039, 6.283, 12.131], [2.129, 6.328, 13.828], [1.187, 9.372, 13.707], [0.156, 2.355, 14.089], [-1.869, 8.294, 14.041], [-2.844, 11.338, 14.189], [0.15, 7.31, 14.271], [-3.887, 9.346, 14.251], [-4.904, 7.313, 14.127], [-0.882, 5.281, 14.189], [3.18, 8.345, 14.311], [-3.884, 4.285, 14.235], [-2.879, 6.282, 14.344], [-0.86, 10.282, 14.351], [1.15, 4.359, 14.411], [-5.875, 5.206, 14.527], [-1.889, 3.234, 14.53], [3.127, 8.313, 16.522], [0.162, 7.32, 16.5], [-3.888, 9.315, 16.511], [-2.874, 11.303, 16.458], [-0.848, 10.271, 16.555], [-2.87, 6.31, 16.568], [1.15, 4.32, 16.575], [-1.865, 8.301, 16.45], [-0.862, 5.3, 16.474], [-4.882, 7.305, 16.45], [0.148, 2.296, 16.499], [-1.861, 3.261, 16.624], [-5.886, 5.3, 16.624], [-3.863, 4.273, 16.523], [2.15, 6.326, 16.443], [1.147, 9.297, 16.54], [-0.86, 10.308, 18.834], [0.142, 7.305, 18.78], [3.152, 8.306, 18.817], [-3.87, 9.311, 18.768], [-2.866, 6.298, 18.839], [-1.863, 3.29, 18.895], [1.145, 4.297, 18.849], [-5.875, 5.294, 18.862], [-4.87, 7.311, 18.824], [-3.869, 4.29, 18.864], [-0.859, 5.302, 18.847], [0.14, 2.288, 18.872], [-2.874, 11.306, 18.827], [-1.865, 8.303, 18.816], [1.144, 9.301, 18.876], [2.146, 6.305, 18.828], [-1.86, 8.308, 21.09], [-0.858, 5.299, 21.124], [2.145, 6.295, 21.101], [-4.871, 7.301, 21.104], [-3.872, 4.299, 21.127], [1.141, 9.304, 21.138], [0.143, 2.282, 21.136], [-2.868, 11.315, 21.113], [-5.881, 5.297, 21.08], [-0.863, 10.317, 21.097], [-1.864, 3.288, 21.143], [3.145, 8.301, 21.093], [-3.872, 9.309, 21.024], [-2.862, 6.302, 21.087], [0.142, 7.299, 21.05], [1.141, 4.287, 21.095]]}, "structure_relaxed_in_r2scan": {"lattice_angstrom": [[4.012, 8.024, 0.0], [-8.024, 4.012, 0.0], [0.077, -0.757, 39.654]], "species": ["N", "N", "N", "N", "N", "Hf", "Hf", "Hf", "N", "N", "Hf", "Hf", "N", "Hf", "Hf", "Hf", "N", "N", "N", "N", "N", "N", "N", "N", "Hf", "Hf", "Hf", "Hf", "Hf", "Hf", "Hf", "P", "P", "P", "P", "P", "In", "In", "In", "In", "In", "P", "P", "P", "P", "P", "Al", "Al", "Al", "Al", "Al", "P", "P", "P", "P", "P", "In", "In", "In", "In", "In", "P", "P", "P", "P", "P", "Al", "Al", "Al", "Al", "Al", "P", "P", "P", "P", "P", "In", "In", "In", "In", "In", "P", "P", "P", "P", "P", "Al", "Al", "Al", "Al", "Al", "P", "P", "P", "P", "P", "In", "In", "In", "In", "In", "P", "P", "P", "P", "P", "Al", "Al", "Al", "Al", "Al", "P", "P", "P", "P", "P", "P", "P", "Hf", "Hf", "Hf", "Hf", "Hf", "N", "N", "Hf", "Hf", "N", "Hf", "N", "N", "N", "N", "N", "Hf", "Hf", "Hf", "N", "Hf", "Hf", "Hf", "N", "N", "N", "N", "Hf", "Hf", "N", "N", "N", "N", "N", "N", "N", "N", "N", "N", "N", "Hf", "Hf", "Hf", "Hf", "Hf", "Hf", "Hf", "Hf", "N", "N", "N", "N", "N", "N", "N", "N", "Hf", "Hf", "Hf", "Hf", "Hf", "Hf", "Hf", "Hf"], "cartesian_positions_angstrom": [[0.066, 8.036, -16.317], [-3.944, 10.05, -16.313], [-5.954, 6.03, -16.305], [-4.948, 3.048, -16.12], [-2.919, 7.054, -16.116], [-3.953, 5.072, -16.118], [-1.952, 9.07, -16.139], [-2.955, 2.003, -16.112], [1.068, 5.008, -16.105], [-0.953, 0.997, -16.101], [-0.917, 6.047, -16.106], [0.072, 2.985, -16.116], [-1.942, 4.029, -16.074], [-4.927, 8.046, -16.135], [2.082, 7.006, -16.125], [-6.974, 4.024, -16.114], [-1.695, 9.021, -14.055], [1.829, 7.057, -14.049], [-5.013, 7.796, -14.031], [-3.922, 5.095, -13.97], [-6.874, 4.273, -13.974], [-2.954, 2.026, -13.933], [0.021, 2.978, -13.961], [-0.931, 6.01, -13.914], [-5.072, 3.054, -13.889], [-2.916, 7.222, -13.838], [1.199, 4.995, -13.843], [-0.942, 0.845, -13.82], [-1.946, 4.032, -13.677], [0.078, 8.047, -13.238], [-5.923, 6.066, -13.23], [2.066, 8.191, -11.418], [-1.92, 7.873, -11.419], [1.197, 3.945, -11.36], [-5.014, 4.022, -11.312], [-2.779, 4.046, -11.162], [2.027, 6.015, -10.031], [-1.908, 9.94, -9.917], [-5.974, 6.094, -9.802], [-2.075, 2.001, -9.748], [-1.988, 6.04, -9.734], [-3.993, 10.041, -8.421], [0.085, 6.002, -8.305], [0.004, 1.989, -8.294], [-4.015, 6.068, -8.215], [-0.042, 9.988, -8.192], [-4.022, 12.009, -7.028], [0.033, 4.01, -7.001], [-4.006, 8.091, -6.994], [0.002, 7.974, -6.958], [-4.038, 4.011, -6.963], [-6.048, 4.01, -5.692], [2.02, 4.023, -5.687], [2.019, 8.012, -5.692], [-1.996, 4.013, -5.711], [-2.012, 8.022, -5.684], [-2.006, 10.03, -4.14], [-6.018, 6.018, -4.14], [2.006, 6.018, -4.14], [-2.006, 2.006, -4.14], [-2.006, 6.018, -4.14], [0.0, 10.03, -2.588], [-4.012, 6.018, -2.588], [-4.012, 10.03, -2.588], [0.0, 2.006, -2.588], [0.0, 6.018, -2.588], [-4.012, 4.012, -1.294], [-4.012, 8.024, -1.294], [0.0, 0.0, -1.294], [0.0, 4.012, -1.294], [0.0, 8.024, -1.294], [-6.018, 4.012, 0.0], [2.006, 4.012, 0.0], [2.006, 8.024, 0.0], [-2.006, 4.012, 0.0], [-2.006, 8.024, 0.0], [-2.006, 10.03, 1.552], [-6.018, 6.018, 1.552], [2.006, 6.018, 1.552], [-2.006, 2.006, 1.552], [-2.006, 6.018, 1.552], [0.0, 10.03, 3.104], [-4.012, 6.018, 3.104], [-4.012, 10.03, 3.104], [0.0, 2.006, 3.104], [0.0, 6.018, 3.104], [-4.012, 4.012, 4.398], [-4.012, 8.024, 4.398], [0.0, 0.0, 4.398], [0.0, 4.012, 4.398], [0.0, 8.024, 4.398], [-6.008, 4.032, 5.687], [2.009, 4.009, 5.716], [2.008, 8.037, 5.696], [-2.011, 4.014, 5.677], [-2.021, 8.008, 5.691], [-2.018, 10.037, 7.206], [-2.032, 2.033, 7.242], [-2.04, 5.993, 7.243], [2.02, 6.035, 7.254], [-5.998, 6.011, 7.283], [-0.026, 6.07, 8.764], [-0.04, 9.963, 8.776], [-3.985, 10.121, 8.802], [-0.025, 2.04, 8.799], [-3.988, 6.001, 8.884], [0.218, 4.092, 9.996], [-3.79, 8.111, 10.093], [-4.266, 3.914, 10.067], [3.811, 8.1, 10.169], [-0.023, 7.991, 10.2], [-5.79, 8.287, 11.278], [1.898, 7.841, 11.571], [-1.936, 8.173, 11.528], [-6.242, 4.175, 11.488], [-3.008, 3.364, 11.932], [-0.892, 3.764, 12.0], [-5.952, 6.285, 12.127], [2.125, 6.288, 13.752], [1.203, 9.343, 13.691], [0.171, 2.331, 14.039], [-1.854, 8.274, 14.044], [-2.838, 11.322, 14.168], [0.171, 7.293, 14.258], [-3.885, 9.319, 14.271], [-4.892, 7.283, 14.177], [-0.872, 5.26, 14.178], [3.17, 8.313, 14.295], [-3.867, 4.27, 14.188], [-2.878, 6.27, 14.349], [-0.843, 10.269, 14.343], [1.153, 4.339, 14.394], [-5.87, 5.2, 14.51], [-1.883, 3.215, 14.514], [3.13, 8.277, 16.51], [0.176, 7.296, 16.53], [-3.884, 9.317, 16.545], [-2.863, 11.284, 16.426], [-0.852, 10.253, 16.532], [-2.846, 6.291, 16.57], [1.141, 4.324, 16.55], [-1.863, 8.288, 16.444], [-0.864, 5.272, 16.438], [-4.881, 7.284, 16.475], [0.146, 2.277, 16.481], [-1.862, 3.238, 16.591], [-5.901, 5.264, 16.602], [-3.865, 4.262, 16.5], [2.152, 6.289, 16.45], [1.144, 9.292, 16.554], [-0.847, 10.281, 18.937], [0.153, 7.298, 18.872], [3.136, 8.289, 18.933], [-3.872, 9.291, 18.87], [-2.865, 6.282, 18.952], [-1.863, 3.26, 18.957], [1.146, 4.273, 18.946], [-5.875, 5.278, 18.906], [-4.862, 7.278, 18.81], [-3.87, 4.289, 18.824], [-0.869, 5.289, 18.778], [0.156, 2.264, 18.833], [-2.873, 11.293, 18.774], [-1.876, 8.272, 18.786], [1.149, 9.278, 18.843], [2.154, 6.28, 18.801], [-1.864, 8.289, 21.117], [-0.854, 5.282, 21.131], [2.147, 6.271, 21.127], [-4.878, 7.283, 21.127], [-3.881, 4.273, 21.142], [1.136, 9.282, 21.15], [0.158, 2.268, 21.143], [-2.861, 11.292, 21.128], [-5.881, 5.272, 21.121], [-0.84, 10.294, 21.239], [-1.861, 3.265, 21.204], [3.137, 8.3, 21.232], [-3.869, 9.295, 21.107], [-2.852, 6.266, 21.223], [0.145, 7.281, 21.122], [1.124, 4.264, 21.238]]}}], "notes_on_the_results": {"notes": ["in cell 1 the two interfaces together are rich in the semiconductor's anions, as the search could choose among a face's endings and add atoms; a real contact with fewer to draw on could have another barrier", "the search could add or remove atoms at the chemical potentials given, as if from a reservoir, and the interface energy includes what that gained; had the two crystals been their only source, with pure elements left over or the alloy's proportions shifted, the same cells would give 1.35 J/m², or less if those elements reacted in turn", "along (001) this ordered alloy is a stack of pure planes, and the search tried only three of each face's four endings, so which parent compound's layer meets the contact, and a surplus of up to a plane, may come from that limit or from only a slight preference"]}, "run_times": ["structure search with the learned potential PET-MAD, 6 runs (101 to 224 atoms): 536 to 1,311 s each on 16 vCPUs (AMD EPYC, Intel Xeon).", "r²SCAN relaxation in our DFT code (182 atoms): 420 s on 16 vCPUs (AMD EPYC).", "r²SCAN single point in our DFT code (182 atoms): 3,422 s on 16 vCPUs (AMD EPYC)."]}